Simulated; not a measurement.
{"formula": "Rb3Sb2Br9", "space_group": "P-3m1", "property": "the band gap in LAK, TASK, mTASK or HLE17, semilocal stand-ins for a hybrid", "method": {"name": "a meta-GGA made for gaps, starting from the crystal as relaxed in r²SCAN+rVV10", "program": "VASP 6.6.1", "settings": {"functional": "mTASK"}, "run_in": "mTASK", "in_general": "Each meta-GGA is self-consistent on the ground state's structure and magnetic order, without spin–orbit coupling. Against measured gaps, our mean signed errors for s–p semiconductors and for insulators over 4.5 eV were: TASK +0.1 and −0.5 eV, mTASK +0.4 and +0.5, LAK −0.2 and −2.4, HLE17 −0.3 and −1.7, and r²SCAN −0.6 and −2.5. All were low for oxides with empty d shells, and TASK averaged −0.7 in oxides and fluorides. VASP gives the levels, and our own scripts find the band edges. Any check in GPAW calls Libxc through a wrapper of our own for LAK and HLE17, and makes some of its PAW files afresh."}, "structure": {"cell": {"a": 7.736, "c": 9.597}, "sites": [["Rb", "1a", 0, 0, 0], ["Rb", "2d", "1/3", "2/3", 0.3329], ["Sb", "2d", "1/3", "2/3", 0.8072], ["Br", "3e", 0.5, 0, 0], ["Br", "6i", 0.1658, 0.8342, 0.6582]], "relaxed_in": "r²SCAN+rVV10", "starting_structure": "a calculated one from the Materials Project"}, "values": {"band_gap_in_mTASK_in_eV": 2.6, "excess_of_the_least_direct_gap_over_the_band_gap_in_mTASK_in_eV": 0.02}, "notes_on_the_results": {"notes": ["Band gap in mTASK, by VASP, on the structure that r²SCAN+rVV10 gave: 2.60 eV, indirect, from Γ to a point near k = (0.01, 0.24, 0.39). The least direct gap is 2.62 eV, at Γ. Here k is in the reciprocal axes of the conventional cell.", "Band gap in r²SCAN+rVV10 itself, by our DFT code in the ground state: 1.97 eV, direct, at Γ."]}, "run_times": {"this_calculation": ["VASP, mTASK ground state and band-edge search (14 atoms, 18 k-points): 7.4 min on 16 vCPUs (AMD EPYC)."]}}